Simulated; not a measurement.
{"formula": "ThHg2", "space_group": "P6_3/mmc", "property": "optical response and colour of a metal", "method": {"name": "r²SCAN", "program": "dft", "known_error": "In our tests on 21 metals, its reflectance near 633 nm missed the measured one by 4 percentage points in the median, but by 19 to 28 in copper, TiN and AuAl₂, and in an earlier test by 38 in VN."}, "notes": ["The spectrum is that of independent particles, without local fields or spin–orbit coupling. The free electrons' damping isn't calculated, but taken as 0.1 eV. The transitions between bands are smeared by 0.1 eV, and their lifetimes, which would smooth peaks and dips, are left out.", "A reflectance is a flat surface's at normal incidence, and the colour is that of its mirror reflection in daylight. They and ε are means over polarisations. The film is free-standing and has that mean ε, and the sunlight is AM1.5G. The sphere is far smaller than the wavelength, and a value for a range is a mean over photon energy.", "The lowest plasmon is taken as the first energy at which ε₁ rises through zero with an ε₂ under 2, or under 5 if that zero is sharp. The strongest peak of energy loss can lie far higher. Over 8 eV ε₁ often grazes zero, so the plasmon can be many eV wide, and another zero could have counted. Its energy hasn't been tested against measurement."], "caution": "The crystal's structure or ground state is in some doubt; see the notes after the results.", "structure": {"cell": {"a": 4.859, "c": 7.588}, "sites": [["Th", "2b", 0, 0, 0.25], ["Hg", "4f", "1/3", "2/3", 0.044]], "relaxed_in": "r²SCAN", "starting_structure": "a measured one from the Crystallography Open Database"}, "values": {"unscreened_plasma_energy_of_free_electrons_eV": 1.79, "least_unscreened_plasma_energy_over_polarisations_eV": 1.45, "polarisation_of_plasmon_and_onset": "across c", "lowest_plasmon_eV": 11.94, "interband_onset_eV": null, "reflectance_percent": {"450 nm": 48, "550 nm": 62, "633 nm": 64, "650 nm": 64}, "permittivity_at_633_nm": {"ε1": -6.3, "ε2": 31}, "interband_ε2": {"0.5 eV": 16, "0.75 eV": 50, "1 eV": 23, "1.25 eV": 43, "1.5 eV": 43, "2 eV": 29, "3 eV": 13, "5 eV": 6.9}, "plasmonic_quality_−ε1/ε2_at_633_nm": 0.21, "colour_CIELAB": {"L*": 82, "a*": -1, "b*": 11, "C*": 11}, "sunlight_absorbed_by_an_opaque_piece_percent": 41, "daylight_through_a_10_nm_film_percent": 21, "width_of_hyperbolic_range_eV": 0.0, "absorption_of_a_small_sphere_in_water_um2_per_um3": {"400 to 700 nm": 16, "700 to 1350 nm": 2.8}, "mean_interband_ε2_from_800_to_2500_nm": 37}, "ground_state": {"method": "r²SCAN", "program": "dft", "energy_above_hull_meV_per_atom": 0, "magnetic_order": "none"}, "notes_on_the_results": {"notes": ["The free electrons' plasma energy is 1.79 eV (1.9 across c and 1.5 along c). The plasmon is given for light polarised across c, where the crystal conducts best. That polarisation's ε₁ first rises through zero at 0.25 eV, but with an ε₂ of 37 that is too damped to count as a plasmon. The lowest zero that is sharp, or has little loss, is the plasmon at 11.94 eV.", "Up to 8 eV, the mean ε₂ of the transitions between bands has local peaks of 52 at 0.7 eV, 50 at 1.4 eV and 8.9 at 5.5 eV. For light polarised across c, the ε₂ of the transitions between bands is already over 1 at 0.3 eV, the lowest energy that is looked at, so no onset is given. A clear window, in which it stays under 1 just above the plasmon, is looked for only where the plasmon lies under 5 eV.", "At 633 nm, depending on the polarisation, it reflects 65% across c and 61% along c, a contrast of 4 points.", "The absorption of a small sphere of it in water has no strong, clear peak between 0.5 and 5 eV, but rises to 76 μm² per μm³ by 5 eV. The sphere's plasmon needs ε₁ near −3.5 and a small ε₂.", "From 3.14 eV to 4.06 eV, ε₁ is negative for one polarisation and positive for another, and that is the widest of several such stretches. But to count as hyperbolic it has to be larger in size than ε₂ in both, and no such range is 0.05 eV wide. Within that stretch it comes nearest at 3.92 eV, where ε is 2.6 + 13i across c and −2.6 + 8.8i along c.", "The remaining notes are on the crystal's structure and ground state.", "Only estimates put some other structures of this formula higher, so one may still be lower. They rest on stored DFT results in the DFT code's r²SCAN."]}, "run_times": {"this_property": ["r²SCAN single point with independent-particle optics (6 atoms, 486 k-points, 68 empty bands): 19 min on 4 vCPUs (AMD EPYC)."]}}